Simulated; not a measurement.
{"formula": "Cr2BeB2", "space_group": "P4/mbm", "property": "Bader charges", "method": {"name": "r²SCAN, with Bader's analysis of the density", "program": "our DFT code", "known_error": "In our tests on over 100 crystals, our DFT code's and VASP's mean charges of an element differed by 0.01 e in the median, and by about 0.3 e at most, in perchlorates, where our DFT code's match a calculation with all the electrons."}, "notes": ["A Bader charge is not an oxidation state: in a salt it's usually smaller, and in an alloy it also counts how the atoms share the space.", "Our own script averages the atoms' charges, and gives any maximum of the density on a bond between two like atoms of a non-metal or metalloid to those atoms.", "Electrons between the atoms, as in an electride, count as an atom's unless the density has a maximum there.", "The remaining notes are on the crystal's structure and ground state.", "r²SCAN can give a metal moments that are too large, or that the real one lacks, and can choose the wrong order."], "structure": {"cell": {"a": 5.295, "c": 2.944}, "sites": [["Cr", "4g", 0.1778, 0.6778, 0], ["Be", "2b", 0, 0, 0.5], ["B", "4h", 0.3837, 0.8837, 0.5]], "relaxed_in": "r²SCAN", "starting_structure": "a calculated one from the Open Quantum Materials Database"}, "values": {"mean_charges_e": {"Cr": 0.69, "Be": 1.51, "B": -1.44}, "mean_basin_volumes_Å3": {"Cr": 9.3, "Be": 2.2, "B": 10.2}}, "ground_state": {"method": "r²SCAN", "program": "our DFT code", "energy_above_hull_meV_per_atom": 0, "magnetic_order": "ferromagnetic"}, "run_times": {"this_property": ["Our DFT code, r²SCAN single point with Bader charges (10 atoms, 1,078 k-points, spin-polarised): 41 s on 4 vCPUs (AMD EPYC)."]}}